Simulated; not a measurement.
{"material": "amorphous Si₅₈Ge₃₃B₉ oxide", "family": "silicate glasses and oxynitrides", "design": {"base": "Si", "second": "Ge", "second_percent": 33, "third": "B", "third_percent": 9, "fourth": null, "fourth_percent": 0, "nitrogen": 0}, "nominal_atomic_percent": {"B": 3.05, "Ge": 11.17, "O": 66.16, "Si": 19.63}, "method": "One cell of this glass, which learned potentials quenched from the melt and DFT then relaxed. One cell's values scatter about the glass's. Springs kept the hot anions from pairing. So fast a quench leaves more disorder than a real glass has, and the composition may really crystallise or unmix. VASP then calculated the cells in r²SCAN+rVV10 at one k-point, without spin. A cell counts as relaxed if no force is over 0.15 eV/Å. A learned potential proposes how the ions follow a strain or a field, and directions in which it slides are pinned. That can leave one cell's modulus a fifth too high. The moduli are Voigt's averages, an upper bound. Neighbours are counted within 1.32 times the cation's usual distance to its three nearest anions, and their means are over the cations. The mean bond length averages each kind of bond's median. The formation energy is from the elements' crystals and molecules, whose runs had their own cutoff and k-meshes, with no correction. The electrons' responses are plain r²SCAN's. The spectrum is of independent electrons on a finer mesh, with the empty bands raised by HSE06's shift. Tauc's line is fitted where α is 30,000 to 200,000 per cm, and no gap is given where it ends well below the cells' lowest transitions. The index is at 633 nm, from ε∞ in a finite field, with that spectrum's dispersion.", "check_against_measurements": {"summary": "Against measurements on dense films and bulk glasses of oxides and oxynitrides, this method's mean error, and its root-mean-square error in a change, were: density 1% low and 5% (45 cases); Young's modulus 18% low and 21% (29 cases); index 1% high and 3% (34 cases); dielectric constant κ 3% low and 37% (76 cases); Tauc gap 13% low and 23% (31 cases, and 1 with no value). Over amorphous materials of all sorts, they were 1% high and 2% for 50 bond lengths, and 1% high and 13% for 53 coordination numbers. No formation energy or thermal conductivity was compared.", "properties": {"density": {"bar": "met", "least_change_taken_as_resolved": "12%"}, "Young's modulus": {"bar": "missed, with an error in a change of 21% (23% among films), against a bar of 11% and 64% for predicting no change", "least_change_taken_as_resolved": "26%"}, "refractive index": {"bar": "missed, with an error in a change of 4.1% among films, against a bar of 3.5% and 19% for predicting no change", "least_change_taken_as_resolved": "7%"}, "dielectric constant κ": {"bar": "missed, with an error in a change of 37% (45% among films), against a bar of 15% and 90% for predicting no change", "least_change_taken_as_resolved": "57%"}, "Tauc gap": {"bar": "missed, with an error in a change of 23%, against a bar of 9% and 39% for predicting no change", "least_change_taken_as_resolved": "26%"}, "mean bond length": {"bar": "missed, with an error in a change of 2.7% among films, against a bar of 2% and 22% for predicting no change", "least_change_taken_as_resolved": "4%"}, "mean coordination number": {"bar": "missed, with an error in a change of 13% (15% among films), against a bar of 10% and 69% for predicting no change", "least_change_taken_as_resolved": "17%"}}}, "atoms_in_the_cell": {"B": 4, "Ge": 11, "O": 68, "Si": 20}, "density_g_per_cm3": 2.606, "youngs_modulus_gpa": 53.44, "mean_coordination": 3.857, "mean_bond_length_angstrom": 1.638, "formation_energy_ev_per_atom": -2.532, "static_dielectric_constant": 4.244, "refractive_index": 1.497, "tauc_gap_ev": 6.536, "bulk_modulus_gpa": 31.835, "shear_modulus_gpa": 21.898, "electronic_dielectric_constant": 2.213, "hse06_gap_between_levels_at_gamma_ev": 6.183, "failures": [], "structure_from_the_learned_potential": {"cubic_cell_side_angstrom": 11.7, "positions_angstrom": {"B": [[1.835, 9.893, 9.155], [1.861, 4.367, 7.293], [4.435, 2.203, 5.709], [9.442, 2.67, 11.251]], "Ge": [[10.279, 10.54, 0.189], [2.903, 3.114, 0.645], [6.818, 1.992, 7.184], [4.496, 7.543, 4.87], [3.612, 1.657, 9.639], [11.538, 3.743, 1.104], [5.65, 4.64, 0.435], [6.274, 6.083, 6.777], [1.209, 8.854, 0.163], [6.128, 10.078, 5.822], [6.361, 8.235, 9.055]], "O": [[8.48, 0.23, 3.831], [7.209, 3.176, 8.393], [6.085, 6.237, 0.913], [5.216, 6.041, 5.391], [11.419, 7.211, 8.168], [2.487, 10.486, 5.828], [1.191, 11.062, 8.845], [8.71, 3.521, 2.852], [9.476, 6.95, 11.416], [7.805, 1.397, 1.57], [8.073, 1.723, 6.043], [3.193, 7.95, 5.951], [9.894, 11.553, 5.996], [1.184, 0.873, 6.638], [1.051, 4.909, 8.153], [9.131, 11.479, 8.529], [5.74, 11.341, 4.668], [4.162, 0.036, 9.272], [6.258, 4.395, 10.532], [10.674, 2.558, 0.137], [2.33, 9.106, 8.149], [5.427, 7.429, 10.298], [6.648, 10.869, 2.258], [3.767, 1.143, 6.303], [10.735, 0.051, 10.75], [3.924, 4.513, 0.485], [2.285, 8.596, 1.499], [1.343, 3.729, 0.242], [0.019, 9.897, 0.908], [7.887, 5.626, 6.294], [11.208, 1.372, 8.561], [11.381, 3.506, 2.824], [5.598, 5.206, 8.109], [7.327, 8.406, 0.158], [2.038, 1.876, 8.949], [6.128, 9.945, 9.363], [6.451, 0.551, 8.072], [11.018, 5.379, 10.004], [10.171, 2.102, 4.584], [4.962, 10.313, 7.102], [6.136, 7.742, 7.407], [4.628, 2.93, 9.053], [10.092, 9.331, 7.357], [0.645, 8.618, 6.161], [5.867, 8.657, 4.858], [7.717, 10.18, 6.559], [2.666, 2.583, 2.268], [0.451, 7.374, 11.34], [4.561, 0.803, 2.646], [4.158, 9.994, 2.909], [4.809, 8.51, 0.925], [5.531, 2.747, 6.303], [2.003, 9.505, 10.46], [8.038, 7.835, 9.38], [2.313, 0.788, 4.156], [4.149, 2.637, 4.453], [6.342, 3.582, 1.625], [10.109, 7.111, 5.904], [9.228, 10.907, 1.514], [9.503, 9.463, 10.786], [8.496, 3.448, 0.168], [9.941, 4.726, 4.812], [9.136, 1.963, 10.123], [10.987, 5.375, 0.955], [3.487, 1.78, 11.377], [2.629, 3.877, 6.484], [3.889, 7.424, 3.239], [10.2, 4.994, 7.444]], "Si": [[9.151, 0.973, 5.1], [7.847, 3.004, 1.59], [5.896, 7.644, 0.152], [10.987, 8.092, 6.863], [10.024, 0.76, 9.478], [5.286, 11.136, 3.104], [9.179, 10.636, 7.129], [5.411, 11.09, 8.46], [5.913, 3.923, 9.041], [3.415, 1.699, 3.368], [9.495, 5.607, 6.095], [10.944, 6.303, 11.349], [8.589, 8.16, 10.874], [2.426, 0.393, 5.723], [10.053, 3.493, 3.769], [11.304, 5.621, 8.445], [2.173, 9.063, 6.521], [8.054, 11.683, 2.294], [3.766, 8.625, 2.139], [0.997, 0.852, 8.243]]}}, "structure_relaxed_by_dft": {"cubic_cell_side_angstrom": 11.667, "positions_angstrom": {"B": [[1.819, 9.89, 9.119], [1.964, 4.329, 7.335], [4.388, 2.251, 5.71], [9.404, 2.682, 11.237]], "Ge": [[10.228, 10.503, 0.15], [2.897, 3.113, 0.623], [6.791, 1.98, 7.146], [4.485, 7.513, 4.836], [3.601, 1.637, 9.609], [11.513, 3.732, 1.102], [5.649, 4.645, 0.44], [6.237, 6.036, 6.744], [1.203, 8.832, 0.149], [6.107, 10.031, 5.808], [6.324, 8.186, 9.01]], "O": [[8.482, 0.212, 3.803], [7.206, 3.155, 8.361], [6.057, 6.246, 0.931], [5.178, 5.992, 5.356], [11.398, 7.159, 8.167], [2.464, 10.47, 5.82], [1.153, 11.041, 8.78], [8.695, 3.489, 2.879], [9.471, 6.927, 11.355], [7.787, 1.398, 1.555], [8.045, 1.69, 6.008], [3.185, 7.935, 5.917], [9.875, 11.485, 5.98], [1.158, 0.918, 6.605], [1.048, 4.851, 8.087], [9.079, 11.47, 8.503], [5.719, 11.318, 4.674], [4.126, 0.008, 9.243], [6.276, 4.384, 10.513], [10.641, 2.546, 0.148], [2.327, 9.085, 8.133], [5.385, 7.399, 10.267], [6.609, 10.843, 2.254], [3.744, 1.162, 6.292], [10.696, 0.07, 10.708], [3.918, 4.509, 0.445], [2.28, 8.591, 1.483], [1.337, 3.726, 0.205], [11.657, 9.852, 0.886], [7.849, 5.578, 6.254], [11.148, 1.414, 8.531], [11.369, 3.489, 2.824], [5.582, 5.188, 8.104], [7.317, 8.389, 0.114], [2.024, 1.884, 8.927], [6.118, 9.901, 9.326], [6.405, 0.544, 8.033], [11.021, 5.314, 9.992], [10.176, 2.076, 4.594], [4.923, 10.249, 7.079], [6.094, 7.704, 7.355], [4.639, 2.899, 9.044], [10.064, 9.293, 7.393], [0.635, 8.586, 6.161], [5.866, 8.618, 4.818], [7.693, 10.127, 6.551], [2.635, 2.597, 2.248], [0.48, 7.342, 11.272], [4.556, 0.845, 2.653], [4.124, 9.99, 2.926], [4.813, 8.539, 0.922], [5.524, 2.765, 6.264], [1.986, 9.539, 10.436], [8.004, 7.763, 9.314], [2.298, 0.794, 4.136], [4.074, 2.687, 4.453], [6.32, 3.588, 1.649], [10.062, 7.085, 5.919], [9.165, 10.846, 1.47], [9.483, 9.432, 10.681], [8.482, 3.481, 0.202], [9.936, 4.699, 4.821], [9.073, 1.974, 10.114], [10.975, 5.372, 0.972], [3.477, 1.756, 11.35], [2.839, 3.861, 6.627], [3.88, 7.405, 3.203], [10.149, 4.96, 7.451]], "Si": [[9.142, 0.946, 5.083], [7.826, 3.004, 1.61], [5.877, 7.644, 0.146], [10.952, 8.057, 6.876], [9.97, 0.788, 9.447], [5.259, 11.129, 3.11], [9.149, 10.59, 7.126], [5.379, 11.038, 8.429], [5.918, 3.9, 9.027], [3.387, 1.728, 3.357], [9.461, 5.575, 6.093], [10.935, 6.274, 11.312], [8.575, 8.122, 10.795], [2.404, 0.408, 5.707], [10.049, 3.467, 3.78], [11.283, 5.566, 8.43], [2.165, 9.041, 6.505], [8.023, 11.643, 2.273], [3.756, 8.627, 2.128], [0.967, 0.878, 8.211]]}}, "run_times": ["melt and quench on the learned potential PET-MAD-S 1.6 (with VASP's single points, to correct its pressure), 6 runs (98 to 103 atoms): 6,234 to 13,692 s each on 4 vCPUs (AMD EPYC).", "r²SCAN+rVV10 relaxation in VASP, 6 runs (98 to 103 atoms): 489 to 1,273 s each on 16 vCPUs (AMD EPYC, Intel Xeon).", "r²SCAN response to a field in VASP, 4 runs (101 to 103 atoms): 1,903 to 2,967 s each on 16 vCPUs (AMD EPYC).", "r²SCAN+rVV10 force constants in VASP, 4 runs (101 to 103 atoms): 1,482 to 2,052 s each on 16 vCPUs (AMD EPYC, Intel Xeon).", "r²SCAN+rVV10 elastic constants in VASP, 6 runs (98 to 103 atoms): 1,487 to 3,022 s each on 16 vCPUs (AMD EPYC, Intel Xeon).", "HSE06 levels in VASP, 4 runs (101 to 103 atoms): 229 to 352 s each on 16 vCPUs (AMD EPYC).", "r²SCAN optical spectrum in VASP, 4 runs (101 to 103 atoms): 828 to 1,166 s each on 16 vCPUs (AMD EPYC).", "r²SCAN response to a field in VASP (again, by damped steps, as the Born charges had missed their sum rule), 2 runs (101 to 103 atoms): 3,317 to 3,344 s each on 16 vCPUs (AMD EPYC)."]}